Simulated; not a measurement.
{"formula": "Ca2ZnSi2O7", "space_group": "P-42_1m", "property": "band gap", "method": {"name": "HSE06, without phonons or spin–orbit coupling, but for the values that name the coupling", "program": "dft"}, "values": {"band_gap_eV": 5.92, "gap_type": "indirect", "valence_top_at": "Z", "conduction_bottom_at": "Γ", "least_direct_gap_eV": 6.26, "least_direct_gap_at": "Γ", "band_gap_with_spin_orbit_eV": 5.91}, "structure": {"cell": {"a": 7.81, "c": 4.991}, "sites": [["Ca", "4e", 0.1679, 0.6679, 0.4964], ["Zn", "2a", 0, 0, 0], ["Si", "4e", 0.359, 0.859, 0.066], ["O", "2c", 0, 0.5, 0.8167], ["O", "4e", 0.3585, 0.8585, 0.7459], ["O", "8f", 0.0824, 0.1852, 0.7797]], "relaxed_in": "r²SCAN", "starting_structure": "a measured one from the Crystallography Open Database"}, "ground_state": {"method": "r²SCAN", "program": "dft", "energy_above_hull_meV_per_atom": 8, "band_gap_eV": 4.73, "magnetic_order": "none"}, "notes_on_the_results": {"notes": ["The gap with spin–orbit coupling is HSE06's, less the 0.01 eV that the coupling takes from the gap in r²SCAN on this structure."], "on_the_method": {"known_error": "In our tests on crystals other than halides to which it gave 4 to 6 eV, HSE06 missed 14 measured band gaps by 0.4 eV on average, nearly always too narrow, and 28 edges of absorption by as much, either way."}}, "run_times": {"this_property": ["HSE06 single point (24 atoms, 16 k-points): 23 s on 16 vCPUs (AMD EPYC).", "r²SCAN+SOC single point with band energies (24 atoms, 45 k-points, with a search for the band edges): 5.8 min on 16 vCPUs (AMD EPYC).", "Together these used 99 vCPU-minutes.", "Of these, the runs added for a study of the band edges with spin–orbit coupling used 93 vCPU-minutes."]}}